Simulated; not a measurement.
{"formula": "Sc2MgGa9", "space_group": "P4/mmm", "property": "optical response and colour of a metal", "method": {"name": "r²SCAN", "program": "dft", "known_error": "In our tests on 21 metals, its reflectance near 633 nm missed the measured one by 4 percentage points in the median, but by 19 to 28 in copper, TiN and AuAl₂, and in an earlier test by 38 in VN."}, "notes": ["The spectrum is that of independent particles, without local fields or spin–orbit coupling. The free electrons' damping isn't calculated, but taken as 0.1 eV. The transitions between bands are smeared by 0.1 eV, and their lifetimes, which would smooth peaks and dips, are left out.", "A reflectance is a flat surface's at normal incidence, and the colour is that of its mirror reflection in daylight. They and ε are means over polarisations. The film is free-standing and has that mean ε, and the sunlight is AM1.5G. The sphere is far smaller than the wavelength, and a value for a range is a mean over photon energy.", "The lowest plasmon is taken as the first energy at which ε₁ rises through zero with an ε₂ under 2, or under 5 if that zero is sharp. The strongest peak of energy loss can lie far higher. Over 8 eV ε₁ often grazes zero, so the plasmon can be many eV wide, and another zero could have counted. Its energy hasn't been tested against measurement."], "values": {"unscreened_plasma_energy_of_free_electrons_eV": 6.61, "least_unscreened_plasma_energy_over_polarisations_eV": 6.51, "polarisation_of_plasmon_and_onset": "none, as they are those of the mean ε", "lowest_plasmon_eV": 14.34, "interband_onset_eV": null, "reflectance_percent": {"450 nm": 76, "550 nm": 76, "633 nm": 75, "650 nm": 75}, "permittivity_at_633_nm": {"ε1": -24, "ε2": 37}, "interband_ε2": {"0.5 eV": 108, "0.75 eV": 58, "1 eV": 49, "1.25 eV": 52, "1.5 eV": 49, "2 eV": 35, "3 eV": 13, "5 eV": 6.3}, "plasmonic_quality_−ε1/ε2_at_633_nm": 0.65, "colour_CIELAB": {"L*": 90, "a*": -1, "b*": 0, "C*": 1}, "sunlight_absorbed_by_an_opaque_piece_percent": 24, "daylight_through_a_10_nm_film_percent": 11, "width_of_hyperbolic_range_eV": 0.0, "absorption_of_a_small_sphere_in_water_um2_per_um3": {"400 to 700 nm": 8.2, "700 to 1350 nm": 2.5}, "mean_interband_ε2_from_800_to_2500_nm": 59}, "structure": {"cell": {"a": 4.088, "c": 12.314}, "sites": [["Sc", "2g", 0, 0, 0.3353], ["Mg", "1a", 0, 0, 0], ["Ga", "1c", 0.5, 0.5, 0], ["Ga", "2e", 0, 0.5, 0.5], ["Ga", "2h", 0.5, 0.5, 0.3354], ["Ga", "4i", 0, 0.5, 0.1657]], "relaxed_in": "r²SCAN", "starting_structure": "a calculated one from the Alexandria database"}, "ground_state": {"method": "r²SCAN", "program": "dft", "energy_above_hull_meV_per_atom": 43, "magnetic_order": "none"}, "notes_on_the_results": {"notes": ["The free electrons' plasma energy is 6.61 eV (6.7 across c and 6.5 along c). With the transitions between bands, the lowest plasmon lies at 14.34 eV, where the mean ε₁ rises through zero and ε₂, with the free electrons' part, is 0.09.", "The mean ε₂ of the transitions between bands is already over 1 at 0.3 eV, the lowest energy that is looked at, so no onset is given. A clear window, in which it stays under 1 just above the plasmon, is looked for only where the plasmon lies under 5 eV.", "At 633 nm, depending on the polarisation, it reflects 74% across c and 78% along c, a contrast of 4 points.", "The absorption of a small sphere of it in water has no strong, clear peak between 0.5 and 5 eV, but rises to 55 μm² per μm³ by 5 eV. The sphere's plasmon needs ε₁ near −3.5 and a small ε₂."]}, "run_times": {"this_property": ["r²SCAN single point with independent-particle optics (12 atoms, 288 k-points, 149 bands, k·p interpolation between the k-points): 76 s on 4 vCPUs (AMD EPYC)."]}}